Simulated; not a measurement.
{"formula": "PdSe2Cl2", "space_group": "C2/m", "property": "relaxed structure and formation energy", "method": {"name": "r²SCAN+rVV10", "program": "dft", "known_error": "On layered crystals in our tests, it missed measured formation enthalpies by 0.08 eV per atom and volumes by 1.9% on average. Its competing phases and elements may have used any of our builds. Put on one zero, their energies agreed within 0.13 meV per atom in nine of ten, but about one magnetic run in fifty ended in another state."}, "notes": ["A learned potential took the relaxation's first steps, and DFT finished it. No distortion of lower symmetry was looked for, except any that an order of spins or orbitals brings, so the crystal may be unstable against one.", "The hull is built from a list of measured and predicted phases of these elements, in the same method. Most of those were relaxed by a learned potential and then loosely by DFT, which in a few left the potential's cell as it was.", "In our tests the cohesive energies of 22 transition metals missed by 0.4 eV per atom on average, and a compound carries its elements' errors in proportion.", "Our list of phases has no other structure of this formula, so none was compared."], "caution": "Some of these results are doubtful; see the notes after them.", "values": {"formation_energy_eV_per_atom": -0.494, "energy_above_hull_meV_per_atom": 0, "cohesive_energy_eV_per_atom": 2.99, "band_gap_eV": 0.31, "gap_is_direct": false, "least_direct_gap_eV": 0.46, "density_g_per_cm3": 4.94, "volume_Å3_per_atom": 22.54, "magnetic_order": "none", "dimensions_of_bonding": 2, "is_polar": false, "nearest_neighbours_Å": {"Pd–Cl": 2.32, "Se–Se": 2.35}, "neighbours": {"Pd": "2 Cl at 2.32 Å and 4 Se at 2.53 Å [PdCl₂Se₄ octahedron, angles 84 to 96°]", "Se": "1 Se at 2.35 Å and 2 Pd at 2.53 Å", "Cl": "1 Pd at 2.32 Å"}, "shortest_distances_of_other_pairs_Å": {"Pd–Pd": 3.75}, "lowest_mixture_of_other_formulas": [{"formula": "PdSe2Cl", "space_group": "P2/m", "share_of_atoms": 0.6, "formation_energy_eV_per_atom": -0.44, "structure_is_by_analogy": true}, {"formula": "SeCl4", "space_group": "C2/c", "share_of_atoms": 0.25, "formation_energy_eV_per_atom": -0.523, "structure_is_from": "the Materials Project"}, {"formula": "PdSeCl", "space_group": "P4_2/mmc", "share_of_atoms": 0.15, "formation_energy_eV_per_atom": -0.558, "structure_is_from": "OQMD"}], "energy_above_that_mixture_meV_per_atom": -16}, "structure": {"cell": {"a": 13.167, "b": 3.75, "c": 4.615, "beta": 98.31}, "sites": [["Pd", "2a", 0, 0, 0], ["Se", "4i", 0.436, 0, 0.2942], ["Cl", "4i", 0.1658, 0, 0.2512]], "relaxed_in": "r²SCAN+rVV10", "before_relaxation": {"source": "a calculated one from the Alexandria database", "space_group": "C2/m", "cell": {"a": 14.746, "b": 3.841, "c": 4.634, "beta": 101.67}, "sites": [["Pd", "2a", 0, 0, 0], ["Se", "4i", 0.4421, 0, 0.2809], ["Cl", "4i", 0.1507, 0, 0.282]]}}, "notes_on_the_results": {"notes": ["With a gap as narrow as this crystal's, r²SCAN+rVV10 can put the wrong valley lowest, as it does in Ge.", "Through its 4 Se and 2 Cl, Pd shares edges with 2 Pd.", "The strongest bonds, judged by their lengths, form layers, and the shortest contact between those is Cl–Cl at 3.50 Å.", "The formation energy is relative to fcc Pd (ferromagnetic in r²SCAN+rVV10, unlike the real metal; the moments lower that metal by about 10 meV per Pd atom), trigonal Se and Cl₂ molecules.", "No moments survive from a start with parallel spins.", "The band gap is indirect, from the zone-boundary point k = (1, 0, −0.5) to a point near k = (0.17, 0.43, 0). The least direct gap lies at the zone-boundary point k = (0, 0, 0.5). Here k is in the reciprocal axes of the conventional cell.", "In r²SCAN+rVV10, a gap as narrow as this crystal's is often half the real one, or less."]}, "run_times": {"relaxation_and_ground_state": ["The learned potential PET-MAD, first guess at the structure, which DFT may not use (5 atoms): 13 s on 4 vCPUs (Intel Xeon).", "r²SCAN+rVV10 single point, 4 runs (5 atoms): from 7 s (120 k-points, light settings) to 26 s (384 k-points) on 4 vCPUs (Intel Xeon), summing to 56 s.", "r²SCAN+rVV10 relaxation, 3 runs (5 atoms): from 10 s (196 k-points, 5 steps) to 13 s (360 k-points, 2 steps) on 16 vCPUs (Intel Xeon), summing to 35 s.", "r²SCAN+rVV10 single point with band energies (5 atoms, 216 k-points, bands at 326 k-points): 10 s on 16 vCPUs (Intel Xeon).", "r²SCAN+rVV10 single point with band energies, 2 runs (5 atoms, 216 k-points): 12 s (bands at 20 k-points) and 16 s (bands at 62 k-points) on 4 vCPUs (Intel Xeon).", "Together these used 18 vCPU-minutes."]}}